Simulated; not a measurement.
{"formula": "Y4RuGa12", "space_group": "Im-3m", "property": "plasma frequency and Fermi velocity", "method": {"name": "r²SCAN", "program": "The DFT code and BoltzTraP2 26.3.1", "known_error": "In our tests on 28 metals, its plasma frequencies missed the measured ones by 13% in the median and were mostly too high, most of all in the magnets Fe and FeSn, at 1.7 and 2.6 times the measured."}, "notes": ["BoltzTraP2 interpolated the bands from 35 irreducible k-points. The sums over the Fermi surface are at 300 K, without spin–orbit coupling. The plasma frequency is Drude's, unscreened. All electrons are taken to have one mean free path λ, which isn't calculated. Correlations that make electrons heavier are left out."], "values": {"plasma_frequency_eV": 3.24, "rms_fermi_velocity_1e5_m_per_s": 4.25, "resistivity_times_mean_free_path_1e-16_ohm_m2": 22.7}, "structure": {"cell": {"a": 8.568}, "sites": [["Y", "8c", 0.25, 0.25, 0.25], ["Ru", "2a", 0, 0, 0], ["Ga", "12d", 0.25, 0, 0.5], ["Ga", "12e", 0.291, 0, 0]], "relaxed_in": "r²SCAN", "starting_structure": "a calculated one from the Alexandria database"}, "ground_state": {"method": "r²SCAN", "program": "dft", "energy_above_hull_meV_per_atom": 30, "magnetic_order": "none"}, "notes_on_the_results": {"notes": ["On their own k-mesh, these sums have 0.41 states per eV and atom at the Fermi level."]}, "run_times": {"this_property": ["r²SCAN single point with band energies (17 atoms, 6×6×6 k-mesh, bands at 20 k-points): 19 s on 4 vCPUs (AMD EPYC).", "r²SCAN single point with band energies, 2 runs (17 atoms, 6×6×6 k-mesh): 6 s (bands at 35 k-points) and 33 s (bands at 320 k-points) on 16 vCPUs (AMD EPYC).", "BoltzTraP2, band interpolation and Boltzmann transport, 2 runs (17 atoms): 4 s (5 bands, 20 irreducible k-points) and 5 s (6 bands, 35 irreducible k-points) on 4 vCPUs (Intel Xeon).", "Together these used 12 vCPU-minutes."]}}